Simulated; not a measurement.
{"formula": "CoPt5", "space_group": "C2/m", "property": "electric field gradients and quadrupole couplings", "method": {"name": "r²SCAN", "program": "dft", "known_error": "In our tests on 74 crystals, none a known magnet or with a U, 83 quadrupole couplings lay typically 10% from the measured ones, but small ones can be far off, and in four salts with nearly degenerate d orbitals Fe's Mössbauer splittings were mostly 1.6 to 3 times too large."}, "notes": ["Spin–orbit coupling is left out, which can move the gradients at and beside Pt. In our tests it moved some heavy elements' by next to nothing, and Bi's in Bi₂Se₃ by over half.", "The gradients are those of the magnetic state, whose order, uneven filling of the orbitals or slight distortion can give a site a gradient or an asymmetry that the structure's symmetry forbids.", "The remaining notes are on the crystal's structure and ground state.", "r²SCAN puts the magnetic metals Cr, Fe and Co too low in energy beside many of their compounds, so one that has been made can seem unstable, most of all where that element is among its competing phases.", "r²SCAN can give a metal moments that are too large, or that the real one lacks, and can choose the wrong order."], "caution": "Some of these results are doubtful; see the notes after them.", "values": {"sites": null}, "structure": {"cell": {"a": 9.129, "b": 2.741, "c": 7.83, "beta": 115.32}, "sites": [["Co", "2a", 0, 0, 0], ["Pt", "2c", 0, 0, 0.5], ["Pt", "4i", 0.3371, 0, 0.6785], ["Pt", "4i", 0.3365, 0, 0.1605]], "relaxed_in": "r²SCAN", "starting_structure": "a calculated one from the Alexandria database"}, "ground_state": {"method": "r²SCAN", "program": "dft", "energy_above_hull_meV_per_atom": 31, "magnetic_order": "ferromagnetic"}, "notes_on_the_results": {"notes": ["The gradients are for atoms at rest. Vzz is the tensor's principal value of largest size, in 10²¹ V/m², and η its asymmetry. A site's number counts its element's sites in the structure's order. None is given as a value, since a gradient at Pt didn't settle.", "At Pt1, Vzz = +2.50 towards a neighbouring Pt and η = 0.26. A coarser mesh of k-points changes it by 18%.", "At Pt2, Vzz = +3.73 at 31° to its shortest bond (to Co) and η = 0.34. A coarser mesh of k-points changes it by 5%.", "The gradient at Pt3 didn't settle, since its Vzz of about −1.01 changes by 0.39 on a coarser mesh of k-points.", "By Löwdin's projections, Pt1's d orbitals hold 8.94 electrons, and dxy + dx²−y² − (dxz + dyz)/2 − dz² is +0.01, with z along the axis of Vzz; Pt2's d orbitals hold 9.01 electrons, and dxy + dx²−y² − (dxz + dyz)/2 − dz² is −0.07, with z along the axis of Vzz. These counts move charge from anions to cations, so they compare only between sites with like neighbours, and to about 0.03 electron. A positive imbalance makes Vzz more positive, but uneven p orbitals, which aren't counted, often outweigh it.", "Vzz at other sites: Co −4.55.", "At another element's site that isn't called unsure, a coarser mesh of k-points may change the gradient by up to a quarter, or by 0.04 × 10²¹ V/m² where it is small."]}, "run_times": {"this_property": ["r²SCAN single point with electric field gradients, 2 runs (6 atoms, spin-polarised, 800 eV cutoff): 3.0 min (2,304 k-points) and 5.6 min (4,500 k-points) on 16 vCPUs (AMD EPYC).", "r²SCAN single point (6 atoms, 1,152 k-points, spin-polarised): 2.4 min on 16 vCPUs (Intel Xeon).", "Together these used 2.9 vCPU-hours."]}}